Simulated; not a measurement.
{"formula": "CsGeB3O7", "space_group": "Pna2_1", "property": "relaxed structure and ground state", "method": {"name": "B3LYP", "program": "dft", "in_general": "The crystal is relaxed with density functional theory in a plane-wave PAW code, using B3LYP, a hybrid functional that was fitted to molecules, with a fifth of exact exchange, with spin. DFT starts from a learned potential's guess (PET-MAD or PET-OMat) where that lies near the starting structure, and from the starting structure too where the guess goes far. A few collinear magnetic orders are tried wherever a moment survives, and the relaxation keeps the starting symmetry unless such an order lowers it. All this is at 0 K, for perfectly ordered crystals, without zero-point energy, spin–orbit coupling, a Hubbard U or long-range dispersion forces. Here r²SCAN relaxes each crystal first and searches its magnetic orders. B3LYP then relaxes it again on a coarser k-mesh, and its energy is corrected to the usual mesh by the change that r²SCAN shows between the two. In HSE06, where we tested it, that leaves an error of about 2 meV per atom in an insulator, and up to 20 in a metal. Where both functionals give a crystal no moments and a gap of over 0.15 eV, and r²SCAN shows that the coarser mesh displaces its structure, that is corrected in the same way."}, "structure": {"cell": {"a": 9.681, "b": 10.383, "c": 7.084}, "sites": [["Cs", "4a", -0.0011, 0.1819, 0], ["Ge", "4a", 0.2256, 0.3872, 0.4871], ["B", "4a", 0.052, 0.7081, 0.9565], ["B", "4a", 0.1629, 0.5594, 0.1885], ["B", "4a", 0.1787, 0.5083, 0.8583], ["O", "4a", 0.0891, 0.6658, 0.1484], ["O", "4a", 0.1023, 0.6121, 0.8147], ["O", "4a", 0.1121, 0.835, 0.9165], ["O", "4a", 0.0977, 0.2753, 0.4378], ["O", "4a", 0.1979, 0.5372, 0.3734], ["O", "4a", 0.2064, 0.4767, 0.0469], ["O", "4a", 0.2362, 0.4248, 0.7308]], "relaxed_in": "B3LYP", "starting_structure": "a measured one from the Crystallography Open Database", "before_relaxation": {"space_group": "Pna2_1", "cell": {"a": 9.542, "b": 9.823, "c": 7.009}, "sites": [["Cs", "4a", 0.0035, 0.173, 0], ["Ge", "4a", 0.2301, 0.3904, 0.4883], ["B", "4a", 0.0394, 0.7178, 0.9548], ["B", "4a", 0.1524, 0.5646, 0.1914], ["B", "4a", 0.1749, 0.5109, 0.8611], ["O", "4a", 0.0742, 0.6744, 0.1482], ["O", "4a", 0.0919, 0.6163, 0.8131], ["O", "4a", 0.1014, 0.8522, 0.9145], ["O", "4a", 0.1125, 0.2635, 0.432], ["O", "4a", 0.1875, 0.5469, 0.3796], ["O", "4a", 0.2008, 0.4781, 0.0514], ["O", "4a", 0.2386, 0.4247, 0.7342]]}}, "values": {"volume_Å3_per_atom": 14.83, "density_g_per_cm3": 3.26, "formation_energy_eV_per_atom": -2.425, "band_gap_eV": 6.7, "least_direct_gap_eV": 6.7, "magnetic_order": "none"}, "measured": ["Measured at an unlisted temperature: a = 9.542 Å, b = 9.823 Å and c = 7.009 Å (Kong et al., Inorganic Chemistry, 2008; COD 4306484). The relaxed volume is 8.4% larger. In the measured cell, the relaxed fractional coordinates put every atom within 0.20 Å of its measured place."], "notes_on_the_results": {"notes": ["Relaxed CsGeB₃O₇: space group Pna2_1, 48 atoms in the primitive cell, 14.83 Å³ per atom, 3.26 g/cm³", "Neighbours: Cs has 11 O at 3.07 to 3.91 Å [1 more O at 4.05 Å]. Ge has 4 O (1 at 1.73, 1 at 1.74 and 2 at 1.77 Å) [GeO₄ tetrahedron, angles 105 to 113°]. B1 has 4 O (3 at 1.47 and 1 at 1.50 Å). B2 and B3 have 3 O at 1.34 to 1.40 Å. O1 and O2 have 2 B at 1.34 to 1.50 Å (124 to 125° apart) and 1 Cs at 3.07 to 3.24 Å. O3 and O7 have 1 B at 1.37 to 1.47 Å, 1 Ge at 1.74 to 1.77 Å (B–O–Ge 126 to 139°) and 2 Cs (1 at 3.15 to 3.37 and 1 at 3.81 to 3.91 Å). O4 has 1 B at 1.47 Å, 1 Ge at 1.73 Å (B–O–Ge 127°) and 1 Cs at 3.39 Å. O5 has 1 B at 1.37 Å, 1 Ge at 1.77 Å (B–O–Ge 128°) and 2 Cs at 3.42 and 3.60 Å. O6 has 2 B at 1.39 and 1.40 Å (119° apart) and 2 Cs at 3.29 and 3.68 Å. The shortest Cs–B distance is 3.47 Å.", "Formation energy: −2.425 eV per atom, from bcc Cs (space group Im-3m), Ge (space group Fd-3m), α-rhombohedral B (space group R-3m) and O₂ molecules.", "Magnetism: no moments.", "r²SCAN had relaxed the crystal to 13.80 Å³ per atom.", "Band gap (B3LYP): 6.70 eV, direct, at Γ. On this structure r²SCAN's gap is 5.28 eV, and direct."]}, "run_times": {"this_calculation": ["The learned potential PET-MAD, first guess at the structure, which DFT may not use (48 atoms): 22 s on 4 vCPUs (AMD EPYC).", "r²SCAN single point, 3 runs (48 atoms): from 13 s (16 k-points, spin-polarised) to 37 s (60 k-points) on 16 vCPUs (AMD EPYC), summing to 80 s.", "r²SCAN single point (48 atoms, 8 k-points): 83 s on 4 vCPUs (Intel Xeon).", "r²SCAN relaxation (48 atoms, 16 k-points, 7 steps): 18 s on 16 vCPUs (AMD EPYC).", "B3LYP relaxation (48 atoms, 8 k-points, 8 steps): 2.8 min on 16 vCPUs (AMD EPYC).", "r²SCAN single point with band energies, 2 runs (48 atoms, 16 k-points): 18 s (bands at 4 k-points) and 63 s (bands at 47 k-points) on 16 vCPUs (AMD EPYC).", "B3LYP single point (48 atoms, 12 k-points): 36 s on 32 vCPUs (Intel Xeon).", "Together these used 2.0 vCPU-hours."]}}